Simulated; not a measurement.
{"formula": "NaGe3P3", "space_group": "Pmc2_1", "property": "effective masses", "method": {"name": "r²SCAN without spin–orbit coupling or phonons, as the bare bands' conductivity masses, averaged over each edge's carriers at 300 K", "program": "The DFT code and BoltzTraP2 26.3.1", "known_error": "In our tests against HSE06 with spin–orbit coupling, r²SCAN's mean masses were 8% off for the electrons of 12 semiconductors and 13% off for the holes of nine, which were mostly too light."}, "notes": ["A carrier's mass is the harmonic mean over directions.", "The distance to the next band is the least at one k-point, among the states within 0.1 eV of the edge.", "Coordinates of k are in the reciprocal axes of the conventional cell.", "The remaining notes are on the crystal's structure and ground state.", "The gap in r²SCAN is typically 20 to 30% too narrow, by our tests."], "caution": "Some of these results are doubtful; see the notes after them.", "structure": {"cell": {"a": 3.63, "b": 8.412, "c": 10.444}, "sites": [["Na", "2a", 0, 0.1345, 0], ["Ge", "2a", 0, 0.2053, 0.2854], ["Ge", "2a", 0, 0.502, 0.8508], ["Ge", "2b", 0.5, 0.317, 0.5853], ["P", "2a", 0, 0.2725, 0.7209], ["P", "2b", 0.5, 0.129, 0.4226], ["P", "2b", 0.5, 0.434, 0.9875]], "relaxed_in": "r²SCAN", "starting_structure": "a measured one from the Crystallography Open Database"}, "values": {"electron_mass_mₑ": 0.42, "electron_masses_by_direction_mₑ": {"along c": 0.34, "along a": 0.43, "along b": 0.5}, "electron_density_of_states_mass_mₑ": 0.4, "effective_density_of_conduction_states_at_300_K_per_cm3": 6.5e+18, "conduction_bottom_at": "zone-boundary point k = (0.5, 0, 0)", "distance_to_the_next_conduction_band_eV": 0.58, "hole_mass_mₑ": 0.94, "hole_masses_by_direction_mₑ": {"along c": 0.57, "along b": 1.2, "along a": 1.7}, "hole_density_of_states_mass_mₑ": 2.2, "effective_density_of_valence_states_at_300_K_per_cm3": 8.1e+19, "valence_top_at": "zone-boundary point k = (0, 0.5, 0)", "distance_to_the_next_valence_band_eV": 0.0}, "ground_state": {"method": "r²SCAN", "program": "dft", "energy_above_hull_meV_per_atom": 0, "magnetic_order": "none"}, "notes_on_the_results": {"notes": ["HSE06 puts the valence top near k = (0, 0, 0.44), so the holes' masses may differ from these."]}, "run_times": {"this_property": ["r²SCAN single point with band energies (14 atoms, 32 k-points, bands at 40 k-points): 22 s on 4 vCPUs (AMD EPYC).", "r²SCAN single point with band energies, 5 runs (14 atoms, 32 k-points): from 19 s (bands at 320 k-points) to 28 s (bands at 251 k-points) on 16 vCPUs (AMD EPYC), summing to 2.1 min.", "BoltzTraP2, band interpolation and Boltzmann transport (14 atoms, 4 bands, 714 irreducible k-points): 16 s on 4 vCPUs (AMD EPYC).", "Together these used 36 vCPU-minutes."]}}